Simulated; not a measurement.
{"formula": "Ca6RuO8", "space_group": "Fm-3m", "property": "effective masses", "method": {"name": "r²SCAN without spin–orbit coupling or phonons, as the bare bands' conductivity masses, averaged over each edge's carriers at 300 K", "program": "The DFT code and BoltzTraP2 26.3.1"}, "notes": ["The distance to the next band is the least at one k-point, among the states within 0.1 eV of the edge.", "The masses are averaged over magnetic domains.", "The moments are held in their order, which a real crystal may have lost at 300 K. Another order, even of nearly the same energy, can halve or double a heavy mass.", "The remaining notes are on the crystal's structure and ground state.", "r²SCAN can choose the wrong magnetic order, or give one to a crystal that really has none."], "caution": "Some of these results are doubtful; see the notes after them.", "structure": {"cell": {"a": 9.432}, "sites": [["Ca", "24d", 0, 0.25, 0.25], ["Ru", "4a", 0, 0, 0], ["O", "8c", 0.25, 0.25, 0.25], ["O", "24e", 0.2182, 0, 0]], "relaxed_in": "r²SCAN", "starting_structure": "a calculated one, made by putting other elements into a structure from the Materials Project or the Crystallography Open Database and relaxing it with the learned potential PET-OMat"}, "values": {"electron_mass_mₑ": 29, "electron_density_of_states_mass_mₑ": 16, "effective_density_of_conduction_states_at_300_K_per_cm3": 1.6e+21, "distance_to_the_next_conduction_band_of_its_spin_eV": 0.0, "hole_mass_mₑ": 3.3, "hole_density_of_states_mass_mₑ": 4.3, "effective_density_of_valence_states_at_300_K_per_cm3": 2.2e+20, "distance_to_the_next_valence_band_of_its_spin_eV": 0.59}, "ground_state": {"method": "r²SCAN", "program": "dft", "energy_above_hull_meV_per_atom": 10, "magnetic_order": "antiferromagnetic"}, "notes_on_the_results": {"notes": ["The gap of these bands, 0.49 eV, is well under HSE06's, 2.07, but HSE06 can overstate the gaps of such compounds, so either may be the nearer.", "The real crystal may be a metal, without these band edges.", "The magnetic cell is twice as large as the crystal's primitive cell. That folds the bands, so the next band can be the same one, brought from another wavevector.", "The remaining notes are on the crystal's structure and ground state.", "In its magnetic order, a distortion strains the crystal by up to 0.5% and shifts atoms by up to 0.05 Å, which is averaged out in the structure that is given.", "Without a U, the gap in r²SCAN of a compound with moments on an open d shell can be several times too narrow.", "The ground state leaves out spin–orbit coupling, which is strong on Ru, and can change or remove the moments, and with them the order and any gap."], "on_the_method": {"known_error": "We have no test on magnets or on bands as narrow as its electrons' and holes', whose masses depend strongly on the functional, and whose real carriers often hop as small polarons."}}, "run_times": {"this_property": ["r²SCAN single point with band energies, 4 runs (30 atoms, 96 k-points, spin-polarised): from 16 s (bands at 24 k-points) to 3.4 min (bands at 320 k-points) on 16 vCPUs (AMD EPYC), summing to 7.1 min.", "BoltzTraP2, band interpolation and Boltzmann transport (30 atoms, 6 bands, 92 irreducible k-points): 3 s on 4 vCPUs (AMD EPYC).", "Together these used 1.9 vCPU-hours."]}}